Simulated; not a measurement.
{"formula": "Cs3Bi", "space_group": "Fm-3m", "property": "Bader charges", "method": {"name": "r²SCAN+rVV10, with Bader's analysis of the density", "program": "our DFT code", "known_error": "In our tests on over 100 crystals, our DFT code's and VASP's mean charges of an element differed by 0.01 e in the median, and by about 0.3 e at most, in perchlorates, where our DFT code's match a calculation with all the electrons."}, "notes": ["Sites are numbered by element in the order of the structure's list, and are given only where an element's atoms differ by 0.05 e or more.", "A Bader charge is not an oxidation state: in a salt it's usually smaller, and in an alloy it also counts how the atoms share the space.", "Our own script averages the atoms' charges, and gives any maximum of the density on a bond between two like atoms of a non-metal or metalloid to those atoms.", "The values leave out spin–orbit coupling.", "The remaining notes are on the crystal's structure and ground state.", "Without spin–orbit coupling, the gap in r²SCAN+rVV10 of a compound of Pb, Bi or Po can be far wider than the real one, as it is in PbTe and Bi₂Te₃.", "With spin–orbit coupling a gap in r²SCAN+rVV10 is usually too narrow, so it needn't be nearer the real one than the gap without."], "caution": "The crystal's structure or ground state is in some doubt; see the notes after the results.", "structure": {"cell": {"a": 9.218}, "sites": [["Cs", "4a", 0, 0, 0], ["Cs", "8c", 0.25, 0.25, 0.25], ["Bi", "4b", 0.5, 0.5, 0.5]], "relaxed_in": "r²SCAN+rVV10", "starting_structure": "a calculated one from the Materials Project"}, "values": {"mean_charges_e": {"Cs": 0.62, "Bi": -1.86}, "charges_of_unlike_sites_e": {"Cs1": 0.66, "Cs2": 0.6}, "mean_basin_volumes_Å3": {"Cs": 41.4, "Bi": 71.6}}, "ground_state": {"method": "r²SCAN+rVV10", "program": "our DFT code", "energy_above_hull_meV_per_atom": 0, "magnetic_order": "none"}, "notes_on_the_results": {"notes": ["The remaining notes are on the crystal's structure and ground state.", "Learned potentials relaxed some other structures of this formula and put them higher, and DFT didn't calculate them, so one may still be lower."]}, "run_times": {"this_property": ["Our DFT code, r²SCAN+rVV10 single point with Bader charges (4 atoms, 6×6×6 k-mesh): 8 s on 4 vCPUs (AMD EPYC)."]}}